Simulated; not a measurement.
{"formula": "C7H7Cl2N", "space_group": "P2_1/c", "property": "effective masses", "method": {"name": "r²SCAN+rVV10 without spin–orbit coupling or phonons, as the bare bands' conductivity masses, averaged over each edge's carriers at 300 K", "program": "The DFT code and BoltzTraP2 26.3.1"}, "notes": ["A carrier's mass is the harmonic mean over directions.", "The distance to the next band is the least at one k-point, among the states within 0.1 eV of the edge.", "Coordinates of k are in the reciprocal axes of the conventional cell.", "The remaining notes are on the crystal's structure and ground state.", "In a crystal of molecules, the gap in r²SCAN+rVV10 was typically 35 to 45% narrower than by G₀W₀ in our tests."], "caution": "Some of these results are doubtful; see the notes after them.", "values": {"electron_mass_mₑ": 3.8, "electron_masses_by_direction_mₑ": {"at 5° from [101]": 1.6, "at 6° from [10−1]": 6.5, "along b": 30}, "electron_density_of_states_mass_mₑ": 8.6, "effective_density_of_conduction_states_at_300_K_per_cm3": 6.3e+20, "conduction_bottom_at": "near k = (0.52, 0.11, −0.24)", "distance_to_the_next_conduction_band_eV": 0.0, "hole_mass_mₑ": 5.0, "hole_masses_by_direction_mₑ": {"along b": 2.1, "at 2° from c": 12, "at 2° from the normal to the bc plane": 32}, "hole_density_of_states_mass_mₑ": 6.6, "effective_density_of_valence_states_at_300_K_per_cm3": 4.3e+20, "valence_top_at": "zone-boundary point k = (0.5, 0, 0)", "distance_to_the_next_valence_band_eV": 0.0}, "structure": {"cell": {"a": 8.92, "b": 11.989, "c": 7.368, "beta": 113.42}, "sites": [["C", "4e", 0.0498, 0.1231, 0.362], ["C", "4e", 0.0687, 0.6983, 0.6323], ["C", "4e", 0.0798, 0.6856, 0.1345], ["C", "4e", 0.1862, 0.1786, 0.3618], ["C", "4e", 0.1868, 0.2052, 0.8637], ["C", "4e", 0.2065, 0.6281, 0.6306], ["C", "4e", 0.3319, 0.1425, 0.8657], ["H", "4e", 0.0439, 0.0327, 0.3562], ["H", "4e", 0.1644, 0.5469, 0.5633], ["H", "4e", 0.1885, 0.6462, 0.1327], ["H", "4e", 0.2775, 0.6703, 0.5605], ["H", "4e", 0.2902, 0.1331, 0.3592], ["H", "4e", 0.2993, 0.06, 0.8004], ["H", "4e", 0.4003, 0.1888, 0.7969], ["N", "4e", 0.062, 0.1443, 0.8664], ["Cl", "4e", 0.3499, 0.6004, 0.8832], ["Cl", "4e", 0.4732, 0.1188, 0.1203]], "relaxed_in": "r²SCAN+rVV10", "starting_structure": "a measured one from the Crystallography Open Database"}, "ground_state": {"method": "r²SCAN+rVV10", "program": "dft", "energy_above_hull_meV_per_atom": 250, "magnetic_order": "none"}, "notes_on_the_results": {"notes": ["HSE06 puts the valence top at Γ, so the holes' masses may differ from these."], "on_the_method": {"known_error": "We have no test on crystals of molecules or on bands as narrow as its electrons' and holes', whose masses depend strongly on the functional, and whose real carriers often hop as small polarons."}}, "run_times": {"this_property": ["r²SCAN+rVV10 single point with band energies, 7 runs (68 atoms, 20 k-points): from 6 s (bands at 2 k-points) to 84 s (bands at 320 k-points) on 16 vCPUs, summing to 6.0 min.", "BoltzTraP2, band interpolation and Boltzmann transport (68 atoms, 16 bands, 537 irreducible k-points): 16 s on 4 vCPUs (Intel Xeon).", "Together these used 97 vCPU-minutes."]}}